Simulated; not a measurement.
{"formula": "Cs3B6H12Se4Br", "space_group": "P6_3mc", "property": "surface energy and band edges", "of": {"face": "(1 1 -2 0)", "termination": "Cs, with 2 H at 0.24 Å and B2H2Se at 1.20 Å beneath it as cut"}, "method": {"name": "r²SCAN on a slab, with HSE06 for the band edges that are marked so", "program": "dft", "known_error": "In our tests on ten faces, ionisation energies were on average 0.4 eV off in HSE06 and 0.8 in r²SCAN, and up to 1.1 and 1.7 too low (MgO), and seven faces' affinities 0.3 and 0.4 eV off on average, and up to 0.9 and 1.2; the surface energy is untested."}, "notes": ["The band edges are the crystal's own, and leave out the face's states in the gap.", "The cut isn't flat, but goes round some atoms.", "The cut breaks 9.7 Cs–H (3.16 to 3.40 Å), 4.8 Cs–Br (3.63 to 3.67 Å) and 4.8 Cs–Se (3.82 Å) bonds per nm², for the two new faces together.", "The slab is bare and stoichiometric. A learned potential (PET-OMat) chose its cut and starting positions, from which r²SCAN relaxed it, with its middle held. A reconstruction may have been missed.", "The remaining notes are on the crystal's structure and ground state.", "The gap in r²SCAN is typically 20 to 30% too narrow, by our tests."], "caution": "Some of these results are doubtful; see the notes after them.", "values": {"surface_energy_J_per_m2": 0.18, "ionisation_energy_eV": 5.05, "electron_affinity_eV": 0.03, "ionisation_energy_hse06_eV": 5.44, "electron_affinity_hse06_eV": -0.18, "gap_at_face_eV": 3.89, "filled_surface_states_above_valence_top_eV": 0.43, "empty_surface_states_below_conduction_bottom_eV": 0.7, "tensile_surface_stress_averaged_over_directions_N_per_m": -0.1, "outer_atoms_move_out_from_slab_middle_A": {"Cs": -0.59}}, "structure": {"cell": {"a": 10.721, "c": 8.887}, "sites": [["Cs", "6c", 0.1558, 0.8442, 0], ["B", "6c", 0.2308, 0.7692, 0.3657], ["B", "6c", 0.4363, 0.5637, 0.6689], ["H", "6c", 0.4338, 0.5662, 0.8046], ["H", "6c", 0.4963, 0.5037, 0.6174], ["H", "12d", 0.1076, 0.4044, 0.3236], ["Se", "2b", "1/3", "2/3", 0.2765], ["Se", "6c", 0.2258, 0.7742, 0.5969], ["Br", "2a", 0, 0, 0.254]], "relaxed_in": "r²SCAN", "starting_structure": "a calculated one from the Materials Project", "slab": {"atoms": 156, "thickness_A": 16.1, "surface_cell": {"a": 8.89, "b": 18.57, "gamma": 90.0}}}, "ground_state": {"method": "r²SCAN", "program": "dft", "energy_above_hull_meV_per_atom": 0, "magnetic_order": "none"}, "notes_on_the_results": {"notes": ["The lowest of the face's empty states lies only 0.73 eV under the vacuum level, and so may reach well outside the face.", "Another cut of this face gives 0.22 J/m²."]}, "run_times": {"this_property": ["The learned potential PET-OMat, first guess at the structure, which DFT may not use (52 atoms): 9 s on 4 vCPUs (Intel Xeon).", "The learned potential PET-OMat, screening and relaxations of candidate slabs, 5 runs: from 3.1 min (at most 128 atoms, 1 face) to 12 min (at most 200 atoms, 4 faces) on 16 vCPUs (AMD EPYC), summing to 29 min.", "r²SCAN relaxation in a fixed cell, 8 runs (cell with vacuum): from 36 s (104 atoms, 4 k-points, 6 steps) to 88 s (156 atoms, 4 k-points, 6 steps) on 16 vCPUs (AMD EPYC), summing to 7.6 min.", "r²SCAN single point, 20 runs: from 25 s (104 atoms, 2 k-points, cell with vacuum) to 3.8 min (156 atoms, 36 k-points, cell with vacuum) on 16 vCPUs (AMD EPYC), summing to 23 min.", "r²SCAN single point, 3 runs (52 atoms): from 24 s (12 k-points) to 43 s (18 k-points) on 4 vCPUs (AMD EPYC), summing to 1.7 min.", "r²SCAN single point with band energies, 4 runs (156 atoms, 6 k-points, cell with vacuum): from 2.7 min to 3.6 min (both of those: bands at 10 k-points) on 16 vCPUs (AMD EPYC), summing to 12 min.", "r²SCAN single point with band energies (52 atoms, 12 k-points, bands at 1 k-point): 21 s on 4 vCPUs (AMD EPYC).", "HSE06 single point with band energies (52 atoms, 12 k-points, bands at 2 k-points): 78 s on 32 vCPUs (AMD EPYC).", "HSE06 single point, 4 runs (104 atoms, cell with vacuum): from 2.1 min (2 k-points) to 3.5 min (4 k-points) on 16 vCPUs (AMD EPYC), summing to 10 min.", "Together these used 23 vCPU-hours.", "These runs were for 7 cuts of its faces together."]}}